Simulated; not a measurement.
{"material": "amorphous Tm₂O₃ on SiGe", "family": "amorphous insulators on silicon, germanium and other cubic channels", "design": {"channel": "SiGe", "host": "Tm", "guest": null, "share": 0.4, "nitrogen": 0}, "what": "one periodic stack of amorphous Tm₂O₃ and SiGe(001), with two interfaces", "formula": "Tm46Ge44O85Si44", "method": "A stack is periodic, with two abrupt interfaces on SiGe(001), and has no native oxide, interlayer, hydrogen or fixed charge. The insulator has just enough extra anions to take the electrons of the faces' cut bonds. The channel is an unstrained, ordered cell of eight atoms, and not a random alloy. The insulator was melted and quenched between the faces by the learned potential PET-MAD, with every mass set to 25 u, under restraints that keep the channel whole, its back bonds free of anions, the anions apart and the film unpolarised. Then r²SCAN relaxed it for up to about eight steps at one k-point, with the channel's inner planes held, and lined up the two sides by the potentials at their atoms. The insulator's edges are medians over 6 cells of the glass alone, which PET-MAD quenched and r²SCAN relaxed. They are from PBE0 with 1/ε∞ of exact exchange, in one snapshot of PET-MAD's zero-point and 300 K vibrations. The channel's edges are HSE06's at r²SCAN's lattice, with the valence edge raised as spin–orbit coupling raises r²SCAN's. The code is our DFT code, but for the channel's lattice and spin–orbit shift and the glass's ε∞, which are VASP's.", "check_against_measurements": {"summary": "This method failed its check, against internal photoemission from one group on 12 channels and photoemission from seven groups on silicon. Between channels, a change in the insulator's conduction edge over the channel's valence edge was 0.68 eV off (root mean square), where 0.5 was allowed and predicting no change gives 0.70. A change of insulator was 0.69 eV off for electrons, against 0.64, and 0.87 for holes, against 0.92. Without silica, both were about twice as far off as predicting no change. Against internal photoemission, the conduction edges of insulators other than silica lay 0.5 eV too low on silicon, on average, and 0.5 eV too high on germanium. Barriers for holes were 0.7 eV too high on average, and Al₂O₃'s and HfO₂'s on silicon 0.9 to 2.3 eV too high. Nine of the alloy channels weren't compared, SiGe among them. The channel's gap, which the barrier for electrons subtracts, is unchecked, as are the density, the permittivity and the bonds.", "properties": {}}, "known_limit": "Where our DFT code holds a lanthanide's 4f shell in the core, it uses pslibrary's PAW files with an added f projector. That projector was set by agreement with VASP, so a repeat in VASP isn't wholly independent.", "caveats": ["The potential feels no long-range field, and it sets where the ions near the interface end up, and so the interface's dipole. Melting eight pairs again in r²SCAN moved their mean barriers by up to 0.7 eV, and the standard errors leave that out.", "A stack has a gap if r²SCAN gives it over 0.3 eV at its one k-point. The others are averaged in, and the mean is unsound if they are the majority.", "The learned potential treated Tm as Lu. DFT has Tm with its 4f shell in the core, so the edges leave out any 4f levels.", "By our own rule, a cell is partly crystallised if its cations' strongest Bragg peak is over half a perfect crystal's. Glassy ones have 0.15 to 0.4 of it, and some lie between.", "The hybrid's gaps of these glasses can miss those of real films by about 2 eV either way. Silica's is 9.9 eV against a measured 8.9 (Afanas'ev and Stesmans, 2000)."], "this_stack": {"electron_barrier_ev": 2.349, "hole_barrier_ev": 2.427, "r2scan_gap_at_one_k_point_ev": 1.094}, "mean_of_all_stacks": {"electron_barrier_ev": 2.409, "hole_barrier_ev": 2.367, "percent_with_a_gap": 100.0}, "partly_crystallised": false, "strongest_bragg_peak_of_the_cations": 0.285, "mean_atom_of_the_channel_faces": {"bonds_to_insulator_anions": 2.0, "bonds_to_insulator_cations": 0.0, "bonds_along_the_face": 0.0, "share_with_under_four_bonds": 0.0}, "largest_force_left_ev_angstrom": 0.048, "quench_ps": 13.8, "structure_from_learned_potential": {"lattice_angstrom": [[11.106, 0.0, 0.0], [0.0, 11.106, 0.0], [0.0, 0.0, 30.611]], "sites_fractional": [["Si", 0.9773, 0.9813, 0.4611], ["Ge", 0.2606, 0.2764, 0.4574], ["Si", 0.0264, 0.524, 0.4543], ["Ge", 0.2364, 0.7405, 0.456], ["Si", 0.5203, 0.011, 0.4552], ["Ge", 0.7151, 0.2285, 0.4454], ["Si", 0.4845, 0.4719, 0.4549], ["Ge", 0.7795, 0.7624, 0.4544], ["Si", 0.1235, 0.3804, 0.4082], ["Ge", 0.3769, 0.1239, 0.413], ["Si", 0.1167, 0.8802, 0.4124], ["Ge", 0.3843, 0.6249, 0.4119], ["Si", 0.6073, 0.373, 0.4032], ["Ge", 0.8792, 0.1167, 0.4091], ["Si", 0.6288, 0.8768, 0.4104], ["Ge", 0.8897, 0.6269, 0.407], ["Si", 0.0032, 0.2497, 0.3643], ["Ge", 0.2459, 0.0021, 0.3661], ["Si", 0.0072, 0.7545, 0.3625], ["Ge", 0.2508, 0.5055, 0.3636], ["Si", 0.4934, 0.2427, 0.3614], ["Ge", 0.7477, 0.9982, 0.3624], ["Si", 0.5059, 0.7507, 0.3652], ["Ge", 0.7485, 0.5013, 0.3641], ["Si", 0.1223, 0.125, 0.3175], ["Ge", 0.3778, 0.375, 0.3175], ["Si", 0.1223, 0.625, 0.3175], ["Ge", 0.3778, 0.875, 0.3175], ["Si", 0.6223, 0.125, 0.3175], ["Ge", 0.8778, 0.375, 0.3175], ["Si", 0.6223, 0.625, 0.3175], ["Ge", 0.8778, 0.875, 0.3175], ["Si", 0.0027, 0.0, 0.2721], ["Ge", 0.2472, 0.25, 0.2721], ["Si", 0.0027, 0.5, 0.2721], ["Ge", 0.2472, 0.75, 0.2721], ["Si", 0.5027, 0.0, 0.2721], ["Ge", 0.7472, 0.25, 0.2721], ["Si", 0.5027, 0.5, 0.2721], ["Ge", 0.7472, 0.75, 0.2721], ["Si", 0.1223, 0.375, 0.2268], ["Ge", 0.3778, 0.125, 0.2268], ["Si", 0.1223, 0.875, 0.2268], ["Ge", 0.3778, 0.625, 0.2268], ["Si", 0.6223, 0.375, 0.2268], ["Ge", 0.8778, 0.125, 0.2268], ["Si", 0.6223, 0.875, 0.2268], ["Ge", 0.8778, 0.625, 0.2268], ["Si", 0.0027, 0.25, 0.1814], ["Ge", 0.2472, 0.0, 0.1814], ["Si", 0.0027, 0.75, 0.1814], ["Ge", 0.2472, 0.5, 0.1814], ["Si", 0.5027, 0.25, 0.1814], ["Ge", 0.7472, 0.0, 0.1814], ["Si", 0.5027, 0.75, 0.1814], ["Ge", 0.7472, 0.5, 0.1814], ["Si", 0.1223, 0.125, 0.1361], ["Ge", 0.3778, 0.375, 0.1361], ["Si", 0.1223, 0.625, 0.1361], ["Ge", 0.3778, 0.875, 0.1361], ["Si", 0.6223, 0.125, 0.1361], ["Ge", 0.8778, 0.375, 0.1361], ["Si", 0.6223, 0.625, 0.1361], ["Ge", 0.8778, 0.875, 0.1361], ["Si", 0.0004, 0.0055, 0.0891], ["Ge", 0.2477, 0.2486, 0.0875], ["Si", 0.0058, 0.4996, 0.0885], ["Ge", 0.2464, 0.7475, 0.0913], ["Si", 0.5055, 0.0056, 0.0898], ["Ge", 0.7489, 0.2456, 0.0885], ["Si", 0.5044, 0.503, 0.0917], ["Ge", 0.7496, 0.746, 0.088], ["Si", 0.12, 0.3737, 0.0403], ["Ge", 0.3956, 0.1382, 0.0414], ["Si", 0.1252, 0.8776, 0.0473], ["Ge", 0.3812, 0.6267, 0.0467], ["Si", 0.6248, 0.3812, 0.0467], ["Ge", 0.8816, 0.1289, 0.0384], ["Si", 0.6261, 0.882, 0.0446], ["Ge", 0.8827, 0.6203, 0.0404], ["Si", 0.9774, 0.2777, 0.9916], ["Ge", 0.2705, 0.9905, 0.0039], ["Si", 0.9983, 0.7662, 0.0008], ["Ge", 0.2833, 0.4767, 0.9992], ["Si", 0.5089, 0.2826, 0.9942], ["Ge", 0.77, 0.9766, 0.9907], ["Si", 0.4816, 0.776, 0.0051], ["Ge", 0.7581, 0.4778, 0.994], ["O", 0.2873, 0.7847, 0.8837], ["O", 0.6133, 0.1196, 0.4745], ["Tm", 0.1683, 0.6477, 0.9007], ["Tm", 0.1728, 0.129, 0.7717], ["O", 0.8912, 0.8708, 0.4786], ["O", 0.3775, 0.3832, 0.4728], ["Tm", 0.1391, 0.3336, 0.6853], ["O", 0.7773, 0.8226, 0.6028], ["O", 0.3817, 0.8727, 0.9841], ["O", 0.6019, 0.2501, 0.9566], ["O", 0.0425, 0.2249, 0.9497], ["O", 0.5351, 0.3387, 0.8629], ["Tm", 0.6258, 0.933, 0.6267], ["Tm", 0.9203, 0.0749, 0.8314], ["O", 0.3949, 0.654, 0.6953], ["O", 0.0272, 0.9964, 0.8835], ["O", 0.649, 0.3556, 0.5703], ["O", 0.6589, 0.0971, 0.5929], ["Tm", 0.5604, 0.1905, 0.5465], ["O", 0.7576, 0.9708, 0.9324], ["Tm", 0.8899, 0.3496, 0.799], ["Tm", 0.7696, 0.8451, 0.7652], ["O", 0.8394, 0.3966, 0.641], ["O", 0.7072, 0.6492, 0.7913], ["Tm", 0.636, 0.6701, 0.9092], ["O", 0.7456, 0.5796, 0.7023], ["Tm", 0.4777, 0.9782, 0.7459], ["O", 0.5697, 0.515, 0.4933], ["O", 0.5103, 0.1856, 0.7389], ["O", 0.7242, 0.1987, 0.6782], ["Tm", 0.9233, 0.8473, 0.9111], ["O", 0.5688, 0.6057, 0.6084], ["Tm", 0.2802, 0.6178, 0.748], ["Tm", 0.1513, 0.146, 0.9018], ["O", 0.0136, 0.0684, 0.5017], ["O", 0.2213, 0.4312, 0.7453], ["O", 0.2685, 0.5363, 0.8543], ["O", 0.2265, 0.0585, 0.5946], ["O", 0.4527, 0.2423, 0.6044], ["Tm", 0.9058, 0.7386, 0.5544], ["O", 0.5342, 0.8318, 0.8778], ["O", 0.4551, 0.0059, 0.6715], ["Tm", 0.9897, 0.4456, 0.6016], ["O", 0.8617, 0.1649, 0.7722], ["O", 0.0358, 0.7431, 0.8629], ["O", 0.2735, 0.2938, 0.8813], ["O", 0.1242, 0.8885, 0.6669], ["Tm", 0.0416, 0.0793, 0.5786], ["Tm", 0.9715, 0.2676, 0.4981], ["O", 0.1289, 0.6786, 0.7145], ["O", 0.8647, 0.362, 0.9746], ["O", 0.6154, 0.7787, 0.6727], ["O", 0.9166, 0.0845, 0.6334], ["O", 0.4978, 0.0775, 0.9019], ["O", 0.1344, 0.6117, 0.4742], ["O", 0.4812, 0.8805, 0.5906], ["O", 0.2831, 0.712, 0.6022], ["O", 0.0559, 0.2321, 0.8254], ["Tm", 0.5215, 0.1893, 0.6685], ["O", 0.6921, 0.4985, 0.9416], ["O", 0.5129, 0.5822, 0.8674], ["O", 0.2379, 0.0304, 0.9492], ["O", 0.0083, 0.8907, 0.579], ["Tm", 0.7429, 0.6474, 0.6356], ["O", 0.6914, 0.3538, 0.7712], ["O", 0.7567, 0.1733, 0.8557], ["O", 0.015, 0.4922, 0.8142], ["O", 0.252, 0.7663, 0.7927], ["Tm", 0.4163, 0.1758, 0.8494], ["Tm", 0.9313, 0.8893, 0.6438], ["Tm", 0.2788, 0.2562, 0.5727], ["O", 0.7947, 0.9296, 0.8258], ["O", 0.3865, 0.1309, 0.5309], ["Tm", 0.952, 0.5849, 0.7156], ["O", 0.061, 0.9815, 0.7916], ["Tm", 0.2414, 0.6071, 0.5486], ["O", 0.3128, 0.2522, 0.7928], ["O", 0.8321, 0.5682, 0.5774], ["O", 0.9332, 0.6986, 0.6554], ["O", 0.4005, 0.3725, 0.9748], ["O", 0.9343, 0.7289, 0.7667], ["O", 0.4649, 0.9255, 0.491], ["O", 0.0686, 0.6154, 0.5746], ["O", 0.5339, 0.0541, 0.8135], ["O", 0.9054, 0.9241, 0.714], ["O", 0.1236, 0.2908, 0.6153], ["Tm", 0.0848, 0.8543, 0.7375], ["O", 0.1729, 0.2724, 0.507], ["Tm", 0.8888, 0.1125, 0.7071], ["Tm", 0.35, 0.9436, 0.5473], ["O", 0.9231, 0.3951, 0.731], ["Tm", 0.1821, 0.3905, 0.8205], ["Tm", 0.1594, 0.8815, 0.8402], ["O", 0.0837, 0.1566, 0.7098], ["Tm", 0.8883, 0.6361, 0.8298], ["O", 0.3316, 0.4498, 0.5728], ["Tm", 0.7374, 0.3866, 0.7021], ["Tm", 0.1299, 0.6895, 0.6433], ["Tm", 0.6665, 0.1582, 0.7798], ["Tm", 0.7918, 0.2304, 0.6111], ["O", 0.0529, 0.7303, 0.9533], ["O", 0.5389, 0.3887, 0.6785], ["O", 0.2588, 0.5331, 0.946], ["O", 0.5471, 0.7109, 0.966], ["Tm", 0.2534, 0.0464, 0.6697], ["O", 0.3145, 0.241, 0.6857], ["O", 0.7831, 0.4486, 0.8505], ["Tm", 0.5714, 0.6557, 0.7296], ["O", 0.6766, 0.9995, 0.7383], ["O", 0.2749, 0.0345, 0.8577], ["Tm", 0.4246, 0.7292, 0.8321], ["Tm", 0.6478, 0.993, 0.8717], ["Tm", 0.3886, 0.4428, 0.8988], ["Tm", 0.384, 0.934, 0.9126], ["O", 0.4624, 0.5266, 0.7706], ["O", 0.2675, 0.7792, 0.5109], ["Tm", 0.7009, 0.3197, 0.9002], ["O", 0.078, 0.5038, 0.6601], ["O", 0.9527, 0.4642, 0.4948], ["Tm", 0.4481, 0.7285, 0.6345], ["O", 0.8923, 0.8616, 0.985], ["O", 0.7732, 0.6816, 0.5037], ["O", 0.7719, 0.299, 0.493], ["O", 0.8044, 0.7197, 0.8873], ["O", 0.936, 0.2598, 0.5631], ["Tm", 0.4047, 0.3473, 0.7391], ["Tm", 0.6169, 0.4856, 0.816], ["Tm", 0.4995, 0.4314, 0.6085], ["O", 0.5156, 0.7998, 0.7714], ["O", 0.2723, 0.9927, 0.7383], ["Tm", 0.7381, 0.4846, 0.5245]]}, "structure_after_r2scan": {"lattice_angstrom": [[11.106, 0.0, 0.0], [0.0, 11.106, 0.0], [0.0, 0.0, 30.611]], "sites_fractional": [["Si", 0.9708, 0.9808, 0.4602], ["Ge", 0.256, 0.2767, 0.4571], ["Si", 0.0232, 0.522, 0.454], ["Ge", 0.2305, 0.74, 0.4535], ["Si", 0.5214, 0.0104, 0.4576], ["Ge", 0.7114, 0.2307, 0.4452], ["Si", 0.4775, 0.4725, 0.4545], ["Ge", 0.7747, 0.761, 0.4542], ["Si", 0.121, 0.379, 0.4075], ["Ge", 0.3742, 0.1221, 0.4151], ["Si", 0.112, 0.8802, 0.4118], ["Ge", 0.3805, 0.6266, 0.4114], ["Si", 0.6026, 0.3721, 0.4034], ["Ge", 0.8733, 0.1174, 0.4088], ["Si", 0.6249, 0.8754, 0.4112], ["Ge", 0.885, 0.6262, 0.4072], ["Si", 0.0007, 0.2485, 0.3638], ["Ge", 0.2453, 0.001, 0.3659], ["Si", 0.004, 0.7524, 0.3622], ["Ge", 0.2498, 0.5041, 0.3631], ["Si", 0.4905, 0.2404, 0.3616], ["Ge", 0.7448, 0.995, 0.3622], ["Si", 0.504, 0.7502, 0.3646], ["Ge", 0.746, 0.4985, 0.3639], ["Si", 0.1223, 0.125, 0.3175], ["Ge", 0.3778, 0.375, 0.3175], ["Si", 0.1223, 0.625, 0.3175], ["Ge", 0.3778, 0.875, 0.3175], ["Si", 0.6223, 0.125, 0.3175], ["Ge", 0.8778, 0.375, 0.3175], ["Si", 0.6223, 0.625, 0.3175], ["Ge", 0.8778, 0.875, 0.3175], ["Si", 0.0027, 0.0, 0.2721], ["Ge", 0.2472, 0.25, 0.2721], ["Si", 0.0027, 0.5, 0.2721], ["Ge", 0.2472, 0.75, 0.2721], ["Si", 0.5027, 0.0, 0.2721], ["Ge", 0.7472, 0.25, 0.2721], ["Si", 0.5027, 0.5, 0.2721], ["Ge", 0.7472, 0.75, 0.2721], ["Si", 0.1223, 0.375, 0.2268], ["Ge", 0.3778, 0.125, 0.2268], ["Si", 0.1223, 0.875, 0.2268], ["Ge", 0.3778, 0.625, 0.2268], ["Si", 0.6223, 0.375, 0.2268], ["Ge", 0.8778, 0.125, 0.2268], ["Si", 0.6223, 0.875, 0.2268], ["Ge", 0.8778, 0.625, 0.2268], ["Si", 0.0027, 0.25, 0.1814], ["Ge", 0.2472, 0.0, 0.1814], ["Si", 0.0027, 0.75, 0.1814], ["Ge", 0.2472, 0.5, 0.1814], ["Si", 0.5027, 0.25, 0.1814], ["Ge", 0.7472, 0.0, 0.1814], ["Si", 0.5027, 0.75, 0.1814], ["Ge", 0.7472, 0.5, 0.1814], ["Si", 0.1223, 0.125, 0.1361], ["Ge", 0.3778, 0.375, 0.1361], ["Si", 0.1223, 0.625, 0.1361], ["Ge", 0.3778, 0.875, 0.1361], ["Si", 0.6223, 0.125, 0.1361], ["Ge", 0.8778, 0.375, 0.1361], ["Si", 0.6223, 0.625, 0.1361], ["Ge", 0.8778, 0.875, 0.1361], ["Si", 0.0002, 0.003, 0.0893], ["Ge", 0.2487, 0.2471, 0.0885], ["Si", 0.0048, 0.4989, 0.089], ["Ge", 0.2476, 0.7458, 0.092], ["Si", 0.5053, 0.0052, 0.0903], ["Ge", 0.7499, 0.2437, 0.0892], ["Si", 0.5042, 0.5022, 0.0922], ["Ge", 0.7503, 0.7451, 0.0889], ["Si", 0.1202, 0.3705, 0.0419], ["Ge", 0.3921, 0.1341, 0.0417], ["Si", 0.1243, 0.8727, 0.0478], ["Ge", 0.38, 0.6237, 0.0469], ["Si", 0.6231, 0.3771, 0.0483], ["Ge", 0.8788, 0.1241, 0.0385], ["Si", 0.6249, 0.8788, 0.0461], ["Ge", 0.8791, 0.6173, 0.0409], ["Si", 0.9785, 0.2729, 0.9939], ["Ge", 0.2676, 0.9855, 0.005], ["Si", 0.9965, 0.7614, 0.0022], ["Ge", 0.2796, 0.4735, 0.0005], ["Si", 0.5058, 0.2792, 0.9966], ["Ge", 0.7672, 0.9693, 0.992], ["Si", 0.4816, 0.7735, 0.0067], ["Ge", 0.7558, 0.471, 0.9958], ["O", 0.2786, 0.7703, 0.8843], ["O", 0.6132, 0.122, 0.4753], ["Tm", 0.1575, 0.6313, 0.8994], ["Tm", 0.1664, 0.1184, 0.771], ["O", 0.8845, 0.8708, 0.4779], ["O", 0.3674, 0.3879, 0.4728], ["Tm", 0.1324, 0.3218, 0.6848], ["O", 0.773, 0.8128, 0.6042], ["O", 0.3802, 0.8687, 0.9863], ["O", 0.5955, 0.2442, 0.9583], ["O", 0.0426, 0.2205, 0.9517], ["O", 0.5283, 0.3259, 0.8642], ["Tm", 0.6229, 0.9214, 0.6304], ["Tm", 0.9146, 0.0619, 0.8313], ["O", 0.3833, 0.636, 0.6914], ["O", 0.0207, 0.9862, 0.8846], ["O", 0.6401, 0.3424, 0.5694], ["O", 0.6392, 0.0979, 0.603], ["Tm", 0.5485, 0.1735, 0.5491], ["O", 0.7511, 0.9607, 0.9341], ["Tm", 0.8836, 0.3381, 0.8012], ["Tm", 0.7671, 0.8295, 0.764], ["O", 0.8329, 0.3944, 0.6416], ["O", 0.6972, 0.6389, 0.7924], ["Tm", 0.6296, 0.6596, 0.9097], ["O", 0.7403, 0.5748, 0.7031], ["Tm", 0.468, 0.9644, 0.7455], ["O", 0.5584, 0.5165, 0.4941], ["O", 0.5042, 0.171, 0.7376], ["O", 0.7236, 0.1937, 0.6813], ["Tm", 0.9177, 0.8378, 0.9125], ["O", 0.5669, 0.594, 0.605], ["Tm", 0.2739, 0.6048, 0.7472], ["Tm", 0.1436, 0.1368, 0.9014], ["O", 0.0088, 0.0652, 0.5013], ["O", 0.2129, 0.4174, 0.7466], ["O", 0.2671, 0.525, 0.8547], ["O", 0.2198, 0.0496, 0.5948], ["O", 0.4397, 0.2352, 0.6044], ["Tm", 0.903, 0.7305, 0.5539], ["O", 0.5256, 0.8178, 0.8777], ["O", 0.4469, 0.9949, 0.6725], ["Tm", 0.9847, 0.439, 0.6005], ["O", 0.8586, 0.1542, 0.7724], ["O", 0.0265, 0.7344, 0.8643], ["O", 0.2689, 0.2826, 0.8819], ["O", 0.1223, 0.8753, 0.6668], ["Tm", 0.0342, 0.0747, 0.5781], ["Tm", 0.9655, 0.2654, 0.4975], ["O", 0.1238, 0.6665, 0.7138], ["O", 0.867, 0.3598, 0.9782], ["O", 0.6033, 0.7628, 0.672], ["O", 0.9075, 0.0752, 0.6329], ["O", 0.4946, 0.063, 0.9022], ["O", 0.1317, 0.6111, 0.4731], ["O", 0.4798, 0.8756, 0.5918], ["O", 0.2781, 0.7161, 0.597], ["O", 0.0524, 0.2182, 0.8279], ["Tm", 0.5209, 0.1763, 0.6666], ["O", 0.6895, 0.4899, 0.9437], ["O", 0.5059, 0.5679, 0.869], ["O", 0.2338, 0.024, 0.9506], ["O", 0.0028, 0.8848, 0.5778], ["Tm", 0.7395, 0.6351, 0.6352], ["O", 0.6856, 0.3412, 0.7725], ["O", 0.7521, 0.1614, 0.8564], ["O", 0.01, 0.4783, 0.8219], ["O", 0.2388, 0.7534, 0.7925], ["Tm", 0.4113, 0.1624, 0.85], ["Tm", 0.9312, 0.8783, 0.6433], ["Tm", 0.2684, 0.2498, 0.5724], ["O", 0.7886, 0.9168, 0.8246], ["O", 0.3738, 0.1242, 0.531], ["Tm", 0.9476, 0.576, 0.7142], ["O", 0.0564, 0.9705, 0.792], ["Tm", 0.2367, 0.6019, 0.5453], ["O", 0.3088, 0.2374, 0.7933], ["O", 0.8284, 0.5604, 0.5763], ["O", 0.9322, 0.6862, 0.6532], ["O", 0.3982, 0.3704, 0.9775], ["O", 0.9309, 0.7136, 0.7674], ["O", 0.4804, 0.9305, 0.4975], ["O", 0.0663, 0.6086, 0.574], ["O", 0.5301, 0.0414, 0.8132], ["O", 0.9027, 0.9098, 0.7138], ["O", 0.1118, 0.2761, 0.6149], ["Tm", 0.0854, 0.8423, 0.7378], ["O", 0.1673, 0.271, 0.5063], ["Tm", 0.8841, 0.0989, 0.7072], ["Tm", 0.343, 0.9325, 0.5489], ["O", 0.9167, 0.3909, 0.734], ["Tm", 0.1781, 0.3781, 0.8213], ["Tm", 0.1522, 0.8701, 0.8411], ["O", 0.0766, 0.1454, 0.7094], ["Tm", 0.881, 0.6256, 0.8308], ["O", 0.3202, 0.4461, 0.5749], ["Tm", 0.732, 0.3799, 0.7039], ["Tm", 0.1319, 0.6784, 0.6424], ["Tm", 0.6615, 0.1435, 0.7775], ["Tm", 0.7846, 0.2263, 0.6123], ["O", 0.0481, 0.7216, 0.9547], ["O", 0.5352, 0.3772, 0.6786], ["O", 0.2521, 0.5247, 0.947], ["O", 0.549, 0.7111, 0.9674], ["Tm", 0.2494, 0.035, 0.6685], ["O", 0.3066, 0.2304, 0.6858], ["O", 0.7735, 0.4394, 0.8519], ["Tm", 0.5605, 0.6428, 0.7284], ["O", 0.6693, 0.9819, 0.7364], ["O", 0.2702, 0.0211, 0.8605], ["Tm", 0.4136, 0.7113, 0.8328], ["Tm", 0.6417, 0.9773, 0.8708], ["Tm", 0.3837, 0.4304, 0.9001], ["Tm", 0.3775, 0.9207, 0.9133], ["O", 0.454, 0.5141, 0.7703], ["O", 0.2671, 0.7786, 0.5078], ["Tm", 0.6938, 0.3071, 0.8999], ["O", 0.0757, 0.4925, 0.6591], ["O", 0.9558, 0.4628, 0.4958], ["Tm", 0.4429, 0.7159, 0.6312], ["O", 0.8925, 0.8593, 0.9869], ["O", 0.7684, 0.6776, 0.5029], ["O", 0.7716, 0.3076, 0.4904], ["O", 0.7977, 0.7111, 0.8884], ["O", 0.9247, 0.2533, 0.5623], ["Tm", 0.3983, 0.3318, 0.7384], ["Tm", 0.6082, 0.474, 0.8162], ["Tm", 0.4917, 0.4216, 0.6088], ["O", 0.4956, 0.7828, 0.7703], ["O", 0.2636, 0.9803, 0.738], ["Tm", 0.7261, 0.4804, 0.5252]]}, "definitions": "The barrier for holes is the channel's valence edge less the insulator's, and that for electrons is the insulator's conduction edge less the channel's. By our own rule, the glass's valence edge passes over one filled level for every 20 anions, which in oxides usually puts it 0.2 to 0.7 eV under the highest, and with nitrogen can put it further. Its conduction edge passes over up to as many empty levels that are spread over fewer than ten atoms.", "run_times": ["r²SCAN and HSE06 on the channel's crystal in our DFT code (8 atoms): 40 s on 16 vCPUs (AMD EPYC).", "melt, quench and vibrations of the glass with PET-MAD, 6 runs (100 atoms): 1,040 to 2,305 s each on 4 vCPUs (AMD EPYC, Intel Xeon).", "r²SCAN relaxation of the glass in our DFT code, 6 runs (100 atoms): 101 to 878 s each on 16 vCPUs (AMD EPYC, Intel Xeon).", "levels of the glass in our DFT code, once with HSE06 and twice with dielectric-dependent PBE0, 6 runs (100 atoms): 205 to 472 s each on 16 vCPUs (AMD EPYC, Intel Xeon).", "melt and quench of the insulator on the channel with PET-MAD, 10 runs (219 atoms): 577 to 1,211 s each on 16 vCPUs (AMD EPYC, Intel Xeon).", "r²SCAN relaxation of the stack in our DFT code, 10 runs (219 atoms): 234 to 566 s each on 16 vCPUs (Intel Xeon)."]}